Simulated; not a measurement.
{"material": "amorphous Zr₀.₆Ge₀.₄O₂ on 4H-SiC", "family": "amorphous insulators on GaN and silicon carbide", "design": {"channel": "4H-SiC", "host": "Zr", "guest": "Ge", "share": 0.4, "nitrogen": 0}, "what": "one cell of amorphous Zr₀.₆Ge₀.₄O₂", "formula": "Zr21Ge14O70", "method": "Quenched from the melt with the learned potential PET-MAD, which also gave the vibrations, and relaxed with its cell in r²SCAN (our DFT code). The gap with vibrations is from one snapshot, so its difference from the gap at rest is noisy. A gap is at Γ. It passes over one filled level for every 20 anions, and up to as many empty ones that are spread over fewer than ten atoms. The optical permittivity is from r²SCAN in VASP.", "check_against_measurements": {"summary": "Barriers for holes were compared with 18 photoemission values from three groups, mostly of simple oxides on GaN. A change of insulator within one group's values was 0.63 eV off, against 1.03 eV for predicting no change, but among the metal oxides alone it was hardly better than predicting no change. Barriers for electrons failed the same check (1.6 eV off, no better than no change), and oxynitrides, the interface's own dipole and the other properties are unchecked.", "properties": {"barrier for holes": {"bar": "missed, with an error in a change of 0.63 eV, where 0.5 was allowed and predicting no change gives 1.03", "least_change_taken_as_resolved": "0.65 eV"}}, "failed": {"barrier for electrons": "an error in a change of 1.63 eV, against a bar of 0.50 and 1.60 for predicting no change"}}, "known_limit": "Against 12 measured cases on GaN and SiC, ten of this method's conduction edges were within about 0.8 eV, as often high as low. MgO's was about 3 eV too low, and that of an oxide of Al and Ti 1.5 eV too high. So a change in the barrier for electrons between insulators was no better than predicting none.", "caveats": ["By our own rule, a cell is partly crystallised if its cations' strongest Bragg peak is over half a perfect crystal's. Glassy ones have 0.15 to 0.4 of it, and some lie between.", "The hybrid's gaps of these glasses can miss those of real films by about 2 eV either way. Silica's is 9.9 eV against a measured 8.9 (Afanas'ev and Stesmans, 2000), and MgO's barriers on GaN are 2.3 eV for holes and 0.1 for electrons, against a measured 1.2 and 2.8 (Supardan and colleagues, 2019)."], "quench_ps": 14.1, "partly_crystallised": false, "density_g_cm3": 4.378, "optical_permittivity_zz": 3.504, "gap_ev": {"r2scan": 4.195, "hse06": 5.316, "dielectric_dependent_pbe0": 6.421, "dielectric_dependent_pbe0_with_vibrations": 6.127}, "cations": {"Ge": {"anions_around": 4.071, "median_bond_angstrom": 1.759}, "Zr": {"anions_around": 6.095, "median_bond_angstrom": 2.129}}, "largest_force_left_ev_angstrom": 0.031, "structure_from_learned_potential": {"lattice_angstrom": [[11.614, 0.0, 0.0], [0.0, 11.614, 0.0], [0.0, 0.0, 11.614]], "sites_fractional": [["Zr", 0.2627, 0.6096, 0.9589], ["O", 0.9367, 0.0814, 0.6908], ["Zr", 0.7137, 0.5876, 0.3518], ["Zr", 0.3724, 0.7161, 0.5074], ["Ge", 0.979, 0.9979, 0.3328], ["O", 0.6913, 0.1458, 0.5994], ["O", 0.0957, 0.9791, 0.4206], ["Zr", 0.7752, 0.0186, 0.6966], ["Zr", 0.5701, 0.6111, 0.8722], ["O", 0.526, 0.8258, 0.4989], ["Zr", 0.2337, 0.7412, 0.2668], ["O", 0.553, 0.0645, 0.04], ["O", 0.0984, 0.3094, 0.6754], ["O", 0.2918, 0.7639, 0.8799], ["O", 0.3205, 0.9741, 0.9437], ["O", 0.0302, 0.0094, 0.1891], ["O", 0.8605, 0.6968, 0.7643], ["Ge", 0.4138, 0.1655, 0.4137], ["O", 0.3421, 0.2885, 0.6963], ["O", 0.1856, 0.6432, 0.6558], ["O", 0.9588, 0.2569, 0.171], ["Zr", 0.0068, 0.1977, 0.7903], ["O", 0.3221, 0.0654, 0.3524], ["Ge", 0.37, 0.3958, 0.8025], ["Ge", 0.8415, 0.1871, 0.2382], ["O", 0.4229, 0.1373, 0.8333], ["Zr", 0.6796, 0.2764, 0.4873], ["O", 0.4018, 0.7591, 0.6695], ["O", 0.7413, 0.2782, 0.3056], ["O", 0.7064, 0.879, 0.076], ["O", 0.9504, 0.7459, 0.5308], ["O", 0.2466, 0.6813, 0.115], ["O", 0.7402, 0.8629, 0.6395], ["O", 0.8797, 0.8841, 0.3436], ["Ge", 0.2872, 0.0653, 0.8266], ["O", 0.1693, 0.1495, 0.8532], ["O", 0.4941, 0.4726, 0.7583], ["Zr", 0.5154, 0.1605, 0.6807], ["Ge", 0.8679, 0.6519, 0.6171], ["O", 0.4571, 0.844, 0.0825], ["O", 0.6424, 0.4434, 0.43], ["O", 0.4264, 0.5807, 0.9629], ["Ge", 0.9723, 0.7487, 0.8544], ["Ge", 0.5346, 0.8356, 0.3462], ["O", 0.0679, 0.8321, 0.7774], ["Zr", 0.2209, 0.7984, 0.7089], ["O", 0.3335, 0.2887, 0.4555], ["O", 0.2142, 0.2161, 0.0982], ["Ge", 0.0355, 0.4842, 0.967], ["O", 0.731, 0.387, 0.6375], ["O", 0.8724, 0.635, 0.3255], ["O", 0.1724, 0.4676, 0.035], ["O", 0.6879, 0.4896, 0.2085], ["Zr", 0.3171, 0.4561, 0.3904], ["Zr", 0.5204, 0.2171, 0.9783], ["O", 0.2107, 0.436, 0.5467], ["O", 0.6072, 0.2518, 0.8164], ["O", 0.5466, 0.2152, 0.3638], ["O", 0.2725, 0.9798, 0.7015], ["O", 0.9707, 0.1044, 0.9543], ["Zr", 0.106, 0.4899, 0.6927], ["O", 0.0661, 0.6245, 0.8975], ["O", 0.846, 0.2616, 0.819], ["O", 0.6723, 0.6257, 0.0059], ["Zr", 0.8377, 0.9713, 0.0091], ["Ge", 0.7286, 0.3402, 0.7828], ["O", 0.9538, 0.5296, 0.6327], ["O", 0.7054, 0.4655, 0.8652], ["O", 0.4483, 0.5554, 0.5085], ["O", 0.5751, 0.9977, 0.7154], ["O", 0.766, 0.0039, 0.8636], ["Zr", 0.2426, 0.0077, 0.5019], ["O", 0.9155, 0.4938, 0.0515], ["Ge", 0.9455, 0.7532, 0.3803], ["Ge", 0.2277, 0.2885, 0.5879], ["O", 0.5669, 0.9569, 0.267], ["Ge", 0.4066, 0.8504, 0.9398], ["O", 0.793, 0.0895, 0.1377], ["Zr", 0.5741, 0.8305, 0.6784], ["O", 0.4502, 0.2587, 0.1384], ["O", 0.1815, 0.1515, 0.5581], ["O", 0.0748, 0.76, 0.3059], ["Zr", 0.5891, 0.5041, 0.6018], ["O", 0.6138, 0.7159, 0.3098], ["O", 0.2628, 0.6239, 0.386], ["Zr", 0.5792, 0.3436, 0.2297], ["O", 0.612, 0.6504, 0.7055], ["O", 0.4403, 0.4409, 0.2642], ["O", 0.5382, 0.3096, 0.5785], ["O", 0.385, 0.8045, 0.3366], ["O", 0.6439, 0.3286, 0.0582], ["O", 0.9247, 0.8231, 0.9725], ["O", 0.4241, 0.0898, 0.5461], ["Ge", 0.5772, 0.9369, 0.1141], ["O", 0.2408, 0.832, 0.5299], ["O", 0.3886, 0.3411, 0.9426], ["Zr", 0.7456, 0.4809, 0.0419], ["O", 0.7428, 0.6115, 0.5354], ["O", 0.2179, 0.4019, 0.2666], ["O", 0.0303, 0.3975, 0.8485], ["Zr", 0.297, 0.3552, 0.1246], ["O", 0.5269, 0.7982, 0.8601], ["O", 0.8962, 0.1207, 0.3647], ["Zr", 0.0603, 0.1461, 0.0913], ["O", 0.2547, 0.4913, 0.8123]]}, "structure_after_r2scan": {"lattice_angstrom": [[11.609, -0.148, -0.194], [-0.148, 11.747, -0.331], [-0.194, -0.331, 11.285]], "sites_fractional": [["Zr", 0.249, 0.6276, 0.9805], ["O", 0.9569, 0.0544, 0.6804], ["Zr", 0.6616, 0.596, 0.3635], ["Zr", 0.3899, 0.7218, 0.4952], ["Ge", 0.9968, 0.9892, 0.3124], ["O", 0.6898, 0.1422, 0.5891], ["O", 0.1311, 0.9367, 0.3587], ["Zr", 0.7866, 0.0271, 0.6966], ["Zr", 0.5432, 0.6341, 0.8862], ["O", 0.5298, 0.8482, 0.5064], ["Zr", 0.1985, 0.7641, 0.2943], ["O", 0.5632, 0.068, 0.0399], ["O", 0.0967, 0.2974, 0.6617], ["O", 0.2925, 0.7649, 0.8819], ["O", 0.3179, 0.9841, 0.9433], ["O", 0.0158, 0.0025, 0.158], ["O", 0.8606, 0.6911, 0.7676], ["Ge", 0.4132, 0.1726, 0.4011], ["O", 0.3391, 0.2886, 0.6935], ["O", 0.172, 0.634, 0.6602], ["O", 0.9716, 0.2579, 0.1786], ["Zr", 0.017, 0.1858, 0.7782], ["O", 0.3209, 0.0738, 0.3294], ["Ge", 0.3638, 0.3991, 0.8071], ["Ge", 0.8599, 0.1878, 0.2496], ["O", 0.427, 0.1385, 0.8287], ["Zr", 0.6861, 0.2776, 0.4917], ["O", 0.4011, 0.7589, 0.6661], ["O", 0.7606, 0.2764, 0.3209], ["O", 0.7112, 0.8795, 0.0728], ["O", 0.9361, 0.738, 0.5319], ["O", 0.2266, 0.7231, 0.1284], ["O", 0.7413, 0.8669, 0.6429], ["O", 0.8906, 0.8909, 0.3467], ["Ge", 0.2927, 0.0635, 0.8173], ["O", 0.1773, 0.147, 0.8395], ["O", 0.4906, 0.4791, 0.7742], ["Zr", 0.5212, 0.1597, 0.6767], ["Ge", 0.8641, 0.6405, 0.6178], ["O", 0.4592, 0.8597, 0.0926], ["O", 0.6298, 0.4344, 0.4271], ["O", 0.4107, 0.5914, 0.9895], ["Ge", 0.9775, 0.7456, 0.8588], ["Ge", 0.5163, 0.8558, 0.3475], ["O", 0.0744, 0.8259, 0.7838], ["Zr", 0.2189, 0.7893, 0.6994], ["O", 0.3363, 0.2931, 0.4503], ["O", 0.2235, 0.2235, 0.0862], ["Ge", 0.0318, 0.4815, 0.973], ["O", 0.7364, 0.3896, 0.6426], ["O", 0.8014, 0.672, 0.3201], ["O", 0.1741, 0.477, 0.0399], ["O", 0.6713, 0.4966, 0.215], ["Zr", 0.308, 0.4619, 0.3915], ["Zr", 0.5259, 0.217, 0.9798], ["O", 0.2052, 0.4284, 0.5428], ["O", 0.6148, 0.2551, 0.8189], ["O", 0.5511, 0.2148, 0.361], ["O", 0.2813, 0.9733, 0.6877], ["O", 0.977, 0.1182, 0.9478], ["Zr", 0.1009, 0.4798, 0.6918], ["O", 0.061, 0.6185, 0.9012], ["O", 0.8409, 0.2158, 0.7696], ["O", 0.6676, 0.6094, 0.9955], ["Zr", 0.8493, 0.969, 0.0183], ["Ge", 0.7459, 0.3244, 0.781], ["O", 0.9495, 0.5207, 0.6244], ["O", 0.7732, 0.4334, 0.8838], ["O", 0.4561, 0.5594, 0.5099], ["O", 0.5811, 0.005, 0.7207], ["O", 0.782, 0.9976, 0.8651], ["Zr", 0.2658, 0.9947, 0.4842], ["O", 0.9247, 0.4988, 0.073], ["Ge", 0.919, 0.7502, 0.3792], ["Ge", 0.2264, 0.28, 0.5758], ["O", 0.5881, 0.9593, 0.2759], ["Ge", 0.3996, 0.8628, 0.9481], ["O", 0.7951, 0.0901, 0.1472], ["Zr", 0.5817, 0.838, 0.6875], ["O", 0.4535, 0.2572, 0.1381], ["O", 0.1916, 0.1366, 0.5336], ["O", 0.0411, 0.709, 0.3069], ["Zr", 0.5839, 0.4986, 0.6149], ["O", 0.5357, 0.7077, 0.3283], ["O", 0.2742, 0.6322, 0.3752], ["Zr", 0.5817, 0.3448, 0.2393], ["O", 0.6051, 0.6525, 0.7211], ["O", 0.4341, 0.4372, 0.2646], ["O", 0.541, 0.3099, 0.5868], ["O", 0.3636, 0.8524, 0.3543], ["O", 0.6532, 0.3251, 0.0678], ["O", 0.9333, 0.8215, 0.982], ["O", 0.4286, 0.0891, 0.5301], ["Ge", 0.5894, 0.9467, 0.1159], ["O", 0.2346, 0.8174, 0.5181], ["O", 0.3952, 0.3457, 0.9456], ["Zr", 0.7524, 0.4797, 0.0524], ["O", 0.7281, 0.6051, 0.5436], ["O", 0.2122, 0.4041, 0.2607], ["O", 0.0238, 0.3876, 0.8494], ["Zr", 0.3076, 0.3643, 0.1212], ["O", 0.522, 0.814, 0.8704], ["O", 0.9396, 0.1191, 0.3642], ["Zr", 0.0708, 0.1523, 0.0894], ["O", 0.2501, 0.4918, 0.8156]]}, "run_times": ["r²SCAN and HSE06 on the channel's crystal in our DFT code (8 atoms): 8 s on 16 vCPUs (Intel Xeon).", "melt, quench and vibrations of the glass with PET-MAD, 6 runs (105 atoms): 1,960 to 2,184 s each on 4 vCPUs (AMD EPYC).", "r²SCAN relaxation of the glass in our DFT code, 6 runs (105 atoms): 187 to 581 s each on 16 vCPUs (AMD EPYC, Intel Xeon).", "levels of the glass in our DFT code, once with HSE06 and twice with dielectric-dependent PBE0, 6 runs (105 atoms): 316 to 490 s each on 16 vCPUs (AMD EPYC).", "melt and quench of the insulator on the channel with PET-MAD, 10 runs (279 atoms): 527 to 1,954 s each on 16 vCPUs (AMD EPYC, Intel Xeon).", "r²SCAN relaxation of the stack in our DFT code, 10 runs (375 atoms): 231 to 490 s each on 16 vCPUs (Intel Xeon)."]}